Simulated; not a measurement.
{"formula": "Hf5Zr5Sn6", "space_group": "Amm2", "property": "plasma frequency and Fermi velocity", "method": {"name": "r²SCAN", "program": "The DFT code and BoltzTraP2 26.3.1", "known_error": "In our tests on 28 metals, its plasma frequencies missed the measured ones by 13% in the median and were mostly too high, most of all in the magnets Fe and FeSn, at 1.7 and 2.6 times the measured."}, "notes": ["BoltzTraP2 interpolated the bands from 266 irreducible k-points. The sums over the Fermi surface are at 300 K, without spin–orbit coupling. The plasma frequency is Drude's, unscreened. All electrons are taken to have one mean free path λ, which isn't calculated. Correlations that make electrons heavier are left out."], "structure": {"cell": {"a": 5.752, "b": 14.627, "c": 8.48}, "sites": [["Hf", "2a", 0, 0, 0], ["Hf", "8f", 0.2499, 0.1668, 0.2509], ["Zr", "2b", 0.5, 0, 0.5008], ["Zr", "4d", 0, 0.1232, 0.6278], ["Zr", "4e", 0.5, 0.123, 0.8745], ["Sn", "2a", 0, 0, 0.3574], ["Sn", "2b", 0.5, 0, 0.1434], ["Sn", "4d", 0, 0.1959, 0.9475], ["Sn", "4e", 0.5, 0.1964, 0.5545]], "relaxed_in": "r²SCAN", "starting_structure": "a calculated one from the Alexandria database"}, "values": {"plasma_frequency_eV": 2.62, "rms_fermi_velocity_1e5_m_per_s": 3.61, "resistivity_times_mean_free_path_1e-16_ohm_m2": 27.0, "lowest_plasma_frequency_eV": 2.18, "highest_plasma_frequency_eV": 3.28, "resistivity_times_mean_free_path_along_best_axis_1e-16_ohm_m2": 17.7, "resistivity_times_mean_free_path_along_worst_axis_1e-16_ohm_m2": 38.3}, "ground_state": {"method": "r²SCAN", "program": "dft", "energy_above_hull_meV_per_atom": 0, "magnetic_order": "none"}, "notes_on_the_results": {"notes": ["The plasma frequency is 3.28 eV along a, 2.27 along c and 2.18 along b, with a root mean square of 2.62. On their own k-mesh, these sums have 0.45 states per eV and atom at the Fermi level.", "The resistivity times λ is 17.7 × 10⁻¹⁶ Ω m² along a, 35.1 along c and 38.3 along b, with a harmonic mean of 27.0."]}, "run_times": {"this_property": ["r²SCAN single point with band energies, 5 runs (16 atoms, 120 k-points): from 20 s (bands at 45 k-points) to 1.8 min (bands at 320 k-points) on 16 vCPUs (AMD EPYC), summing to 5.8 min.", "BoltzTraP2, band interpolation and Boltzmann transport, 3 runs (16 atoms, 9 bands): from 2 s (45 irreducible k-points) to 3 s (266 irreducible k-points) on 4 vCPUs (Intel Xeon), summing to 7 s.", "Together these used 93 vCPU-minutes."]}}